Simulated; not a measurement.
{"formula": "HfFe4Al8", "space_group": "I4/mmm", "property": "magnetic ground state among collinear orders", "method": {"name": "r²SCAN", "program": "dft", "known_error": "On metals of V to Ni other than oxides and halides in our tests, it told rightly whether a magnet has a net moment or is an antiferromagnet in 82 of 96, made strong magnets' net moments 14% too large on average, and gave moments to 13 of 22 that have no magnetic order."}, "notes": ["The moments are spins alone, and a site's is that within a sphere whose radius is about 0.4 of its atom's shortest bond.", "A label such as Al1 counts that element's sites, in the structure's order.", "The values with spin–orbit coupling rest on a further run, with no atom moved and the spins started along c. All the others leave it out.", "Moments that are too large can reverse the polarisation's sign, as they do in iron.", "In our tests r²SCAN made most magnetic metals' net moments too large, a few by over half. A weak moment can be several times too large, and even a large one may not be real."], "caution": "Some of these results are doubtful; see the notes after them.", "structure": {"cell": {"a": 8.576, "c": 4.941}, "sites": [["Hf", "2a", 0, 0, 0], ["Fe", "8f", 0.25, 0.25, 0.25], ["Al", "8i", 0.3382, 0, 0], ["Al", "8j", 0.2846, 0.5, 0]], "relaxed_in": "r²SCAN", "starting_structure": "a calculated one from the Materials Project"}, "values": {"magnetic_order": "ferromagnetic", "kind_of_order_is_decided_in_this_method": true, "net_moment_μB_per_formula_unit": 6.21, "magnetisation_T": 0.4, "site_moments_μB": {"Hf": -0.24, "Fe": 1.84, "Al1": -0.03, "Al2": -0.05}, "spin_polarisation_at_fermi_level_percent": -12, "with_spin_orbit": {"sizes_of_spin_moments_μB": {"Hf": 0.23, "Fe": 1.87}, "net_spin_moment_μB_per_formula_unit": 6.38}, "without_it_on_the_same_k_points": {"sizes_of_spin_moments_μB": {"Hf": 0.23, "Fe": 1.87}, "net_spin_moment_μB_per_formula_unit": 6.39}, "list_of_orders": [{"order": "parallel spins", "energy_meV_per_magnetic_atom": 0}, {"order": "spins opposed in none of the Fe–Fe pairs at 2.47 Å, 1/4 at 4.29 Å and half at 6.06 Å", "energy_meV_per_magnetic_atom": 9.4}, {"order": "spins opposed in none of the Fe–Fe pairs at 2.47 Å, all at 4.29 Å and none at 6.06 Å", "energy_meV_per_magnetic_atom": 10.2}, {"order": "spins opposed in none of the Fe–Fe pairs at 2.47 Å, half at 4.29 Å and all at 6.06 Å", "energy_meV_per_magnetic_atom": 14.6}, {"order": "spins opposed in all of the Fe–Fe pairs at 2.47 Å, all at 4.29 Å and none at 6.06 Å", "energy_meV_per_magnetic_atom": 325}]}, "ground_state": {"method": "r²SCAN", "program": "dft", "energy_above_hull_meV_per_atom": 0}, "notes_on_the_results": {"notes": ["By their coarse meshes of k-points, the list's energies can be several meV off.", "The polarisation is averaged over about 0.1 eV, and is negative since it favours the minority spin.", "This is the lowest state found from 16 collinear starts. The list's distances and energies, per Fe, are from rougher runs with fewer k-points, on the structure relaxed from parallel spins. With the two compared states relaxed and with the full k-points, the best other state lies 8.6 meV per Fe higher. The list leaves out further states, from +15.5 up."]}}